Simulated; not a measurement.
{"formula": "MoN", "space_group": "Pnma", "property": "relaxed structure and formation energy", "method": {"name": "r²SCAN", "program": "dft", "known_error": "On compounds other than oxides and halides in our tests, it missed measured formation enthalpies by 0.06 eV per atom and volumes by 1.6% on average. Its competing phases and elements may have used any of our builds. Put on one zero, their energies agreed within 0.13 meV per atom in nine of ten, but about one magnetic run in fifty ended in another state."}, "notes": ["The hull is built from a list of measured and predicted phases of these elements, in the same method. Most of those were relaxed by a learned potential and then loosely by DFT, which in a few left the potential's cell as it was.", "In our tests the cohesive energies of 22 transition metals missed by 0.4 eV per atom on average, and a compound carries its elements' errors in proportion.", "The states at the Fermi level are averaged over about 0.1 eV.", "The formation energy is relative to bcc Mo and N₂ molecules."], "structure": {"cell": {"a": 5.617, "b": 2.854, "c": 5.018}, "sites": [["Mo", "4c", 0.0022, 0.25, 0.2221], ["N", "4c", 0.2333, 0.25, 0.582]], "relaxed_in": "r²SCAN", "before_relaxation": {"source": "a guess, made by putting other elements into a known structure and scaling its cell", "space_group": "Pnma", "cell": {"a": 5.001, "b": 2.805, "c": 5.285}, "sites": [["Mo", "4c", 0.0143, 0.25, 0.1827], ["N", "4c", 0.1887, 0.25, 0.5699]]}}, "values": {"formation_energy_eV_per_atom": -0.515, "energy_above_hull_meV_per_atom": 30, "cohesive_energy_eV_per_atom": 5.72, "band_gap_eV": 0.0, "states_at_fermi_level_per_eV_per_atom": 0.36, "unenhanced_sommerfeld_coefficient_mJ_per_K2_per_mol_of_atoms": 0.84, "density_g_per_cm3": 9.08, "volume_Å3_per_atom": 10.06, "magnetic_order": "none", "dimensions_of_bonding": 3, "is_polar": false, "nearest_neighbours_Å": {"Mo–N": 2.15}, "neighbours": {"Mo": "6 N (1 at 2.15, 4 at 2.18 and 1 at 2.22 Å) and 8 Mo at 2.65 to 3.13 Å [MoN₆ octahedron, angles 82 to 105°]", "N": "6 Mo (1 at 2.15, 4 at 2.18 and 1 at 2.22 Å)"}, "lowest_mixture_of_other_formulas": [{"formula": "Mo5N6", "space_group": "P6_3/mcm", "share_of_atoms": 0.917, "formation_energy_eV_per_atom": -0.595, "structure_is_by_analogy": true}, {"formula": "Mo", "share_of_atoms": 0.083}], "energy_above_that_mixture_meV_per_atom": 30}, "measured": ["Measured at an unlisted temperature, in space group P6_3mc: a = 5.737 Å and c = 5.619 Å (Bull et al., Journal of Solid State Chemistry 177, 1488, 2004; COD 1532798). The relaxed volume is 0.5% larger. The relaxed crystal is more symmetric than the measured one: its cell's shape differs by strains of up to 0.8%, and its atoms are displaced by up to 0.14 Å. The measured crystal has twice as many atoms in its primitive cell.", "The measured bulk modulus is about 335 GPa, by x-ray diffraction under pressure, on a powder, for the crystal whose published structure has space group P6_3mc (Wang et al., Scientific Reports, 2015).", "The measured isotropic shear modulus is 190 GPa, by ultrasonic measurements, on a polycrystal, for the crystal whose published structure has space group P6_3mc (Zou et al., Inorganic Chemistry, 2021).", "The measured hardness is about 30 GPa, a Vickers hardness, under 0.245 and 0.49 N, by indentation, on a single crystal, for the crystal whose published structure has space group P6_3mc (Wang et al., Scientific Reports, 2015).", "The measured superconducting critical temperature is 13.8 K, by magnetic susceptibility, on a powder, for the crystal whose published structure has space group P6_3mc (Wang et al., Scientific Reports, 2015).", "Measured on MoN (phase not stated): band gap 0 eV (a metal, no gap).", "Measured on MoN (hexagonal, ordered, P63mc): band gap 0 eV (a metal, no gap).", "Measured on MoN (hexagonal): density 9.18 g/cm³ (theoretical density).", "Measured on MoN (hexagonal): density 9.2 g/cm³ (298 K).", "Measured on MoN (phase not stated): formation enthalpy -17 kcal/mol.", "Measured on MoN (phase not stated): formation enthalpy -70 kJ/mol.", "Measured on MoN (phase not stated): formation enthalpy -17 kcal/mol, or -0.369 eV/atom.", "Measured on MoN (P63mc): volume 10.01 Å³/atom (diffraction)."], "notes_on_the_results": {"notes": ["DFT reaches this structure both by itself and after a learned potential has taken the relaxation's first steps. No distortion of lower symmetry was looked for, except any that an order of spins or orbitals brings, so the crystal may be unstable against one.", "Through its 6 N, Mo shares faces with 2 Mo, edges with 6 Mo, and corners with 12 Mo (Mo–N–Mo 131 to 138°).", "Another structure of this formula, a measured one (COD 1532798) in space group P6_3mc, lies 3 meV per atom above the crystal, which counts as a tie, and has nearly the same volume.", "No lower state came from starting with parallel spins."]}, "run_times": {"relaxation_and_ground_state": ["The learned potential PET-MAD, first guess at the structure, which DFT may not use (8 atoms): 14 s on 4 vCPUs (AMD EPYC).", "r²SCAN single point, 6 runs (8 atoms): from 7 s (400 k-points, light settings) to 13 s (1,008 k-points) on 4 vCPUs (AMD EPYC), summing to 58 s.", "r²SCAN relaxation, 2 runs (8 atoms): 8 s (1,008 k-points, 6 steps) and 9 s (480 k-points, 8 steps) on 16 vCPUs (AMD EPYC).", "r²SCAN relaxation, 2 runs (8 atoms): 10 s (168 k-points, 6 steps) and 12 s (192 k-points, 8 steps) on 4 vCPUs (AMD EPYC).", "r²SCAN single point with band energies (8 atoms, 540 k-points, bands at 435 k-points): 6 s on 16 vCPUs (AMD EPYC).", "Together these used 12 vCPU-minutes."]}}